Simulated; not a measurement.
{"fragment": "HI", "formula": "HI", "face": "CoSi(100)", "about": "Part of a network of reactions for the thermal atomic layer deposition of CoSi on itself. The slab was cut from the crystal at rev-vdW-DF2's lattice (a = 4.419 Å), and is 7.5 Å thick, with its lowest 50% of atoms held and Co and Si outermost. In rev-vdW-DF2 it had the lowest surface energy, by only 1 to 3%, of 29 endings of 6 low-index faces that aren't polar, each in its smallest cell, at chemical potentials midway between those of the film's equilibria with its two neighbouring solids. In rev-vdW-DF2's tests of this slab with Cl, CO and an adatom, a finer k-mesh than the energies' moved an energy of adsorption by up to 0.008 eV (0.5%), a wider cell (where the site was the same) by 0.005 eV (0.3%), and more held layers by 0.01 eV (0.7%), where the percentages are of those energies' mean size. The clean slab has no moment in rev-vdW-DF2, but r²SCAN+rVV10 has a magnetic state that is 20 meV an atom lower, which isn't used.", "method": "Plane-wave PAW DFT. rev-vdW-DF2 made the structures and vibrations, from starts that learned potentials proposed, and r²SCAN+rVV10, optB88-vdW and RPBE are single points on those structures. optB88-vdW is close kin to rev-vdW-DF2, so their agreement shows little, and RPBE has no dispersion, so it binds large fragments too weakly. A star marks what is adsorbed. Each fragment is alone in its cell on a clean face, where a film that grows is crowded and rough. Energies are electronic, with no zero-point energy unless they say so. The slab is Co48Si48, with its lowest 48 atoms held, in a cell of 1.17 nm² by 25 Å, with a dipole correction. Its k-mesh is 2×2 shifted for structures and 3×3 for energies, which are extrapolated from a Gaussian smearing of 0.2 eV. Each energy had a search for lower electronic states. rev-vdW-DF2's also tested for a magnet, and the other methods have spin only where it found one. Free molecules and solids were relaxed in rev-vdW-DF2 too, in cells and meshes of their own, and each method has one cutoff for them and the slab. Atoms count as bonded within 1.22 times the sum of their covalent radii plus 0.1 Å, and hollows of different stacking aren't told apart. Wavenumbers are with the slab held still, so by the reduced mass the stretch of a bond to one of its atoms is too low, by up to about half where that atom is much the lighter.", "search": "The learned potential PET-MAD relaxed 32 starts, which were made by docking it at random sites. It then tried 16 changes to the lowest. Another learned potential relaxed 48 more starts. DFT relaxed 4 of the proposed structures.", "known_errors": ["Against 9 binding energies of H, O and small molecules on Ru, Rh and Ir, derived from measurements, the mean absolute error was 0.33 eV (29% of the mean size) in rev-vdW-DF2, 0.49 (43%) in r²SCAN+rVV10, 0.33 (29%) in optB88-vdW and 0.29 (25%) in RPBE. In rev-vdW-DF2, all of them were too strong. RPBE's error is mostly that of NH₃ and two alkanes, which it binds too weakly or not at all. In rev-vdW-DF2, 7 differences between them of over 0.2 eV (0.61 on average) were 25% off, and 100% had the right sign. So rev-vdW-DF2 missed our pass mark (0.2 eV and 25%, with differences under 50% off and 85% right in sign). Trends between faces are barely tested. No measured case had a halogen, a precursor or a large ligand, or was on Mo or a compound.", "A random 75 early fragments were searched again, about three times as hard and from another seed. In rev-vdW-DF2 that found a state over 0.1 eV lower (3% of a mean formation energy) in 6 of them, by at most 0.8 eV. The larger ones among them had had about 50 to 65 starts on PET-MAD, where later ones have 112."], "first_starts_that_became_something_else_on_PET-MAD": {"H* + I*": 21}, "adsorption_energy_eV": {"reaction": "HI(g) → HI*", "rev-vdW-DF2": -0.77, "r²SCAN+rVV10": -0.86, "optB88-vdW": -0.77, "RPBE": -0.26, "range": "0.60 eV, 90% of their mean size (0.09 eV without RPBE)", "signs": "agree"}, "desorption": {"about": "Whole, by detailed balance with an ideal gas, assuming that every collision sticks with no barrier, on 15 sites a nm². It may react sooner. The adsorbate's atoms vibrate harmonically on a rigid slab, with imaginary modes and those under 50 cm⁻¹ raised to that, which understates the entropy of what is loosely bound.", "°C": [200, 300, 400], "rev-vdW-DF2_zero_point_change_on_adsorbing_eV": 0.04, "free_energy_of_adsorption_at_10_Pa_eV": {"rev-vdW-DF2": [0.31, 0.53, 0.74], "r²SCAN+rVV10": [0.22, 0.44, 0.65], "optB88-vdW": [0.31, 0.53, 0.74], "RPBE": [0.82, 1.04, 1.25]}, "log10_rate_constant_per_s": {"rev-vdW-DF2": [7.2, 8.4, 9.3], "r²SCAN+rVV10": [6.2, 7.7, 8.7], "optB88-vdW": [7.2, 8.4, 9.3], "RPBE": [12.6, 12.9, 13.1], "range": [6.4, 5.2, 4.4], "range_without_RPBE": [1.0, 0.7, 0.6]}}, "in_rev-vdW-DF2": {"bonded": "I to 1 Co", "bonds_to_the_slab_Å": {"I1–Co(s)": [2.56]}, "own_bonds_Å": {"I1–H2": 1.66}, "bader_charge_e": 0.1, "bader_charges_e": {"I1": 0.16, "H2": -0.06}, "work_function_eV": {"clean": 4.79, "with_it": 4.37}, "d_band_centre_of_the_bonded_atoms_when_clean_eV": -1.05, "largest_move_of_a_slab_atom_Å": 0.12, "wavenumbers_cm-1": "30 34 97 147 453 2020", "structure_Å": "I1 0.00 0.00 2.58; H2 1.27 -0.93 3.09; Co(s) -0.12 -0.28 0.04"}, "run_times": ["a search for a fragment's poses with the learned potential PET-MAD (98 atoms): 276 s on 16 vCPUs (AMD EPYC).", "relaxations with a learned potential, and not DFT (98 atoms): 8 s on one shared H100.", "rev-vdW-DF2 relaxation of a slab, 5 runs (96 to 98 atoms): 26 to 229 s each on 16 vCPUs (AMD EPYC, Intel Xeon).", "rev-vdW-DF2 single point on a slab, with a search for lower electronic states, 3 runs (96 to 98 atoms): 18 to 914 s each on 16 vCPUs (AMD EPYC, Intel Xeon).", "r²SCAN+rVV10 single point on a slab, with a search for lower electronic states, 2 runs (96 to 98 atoms): 173 to 228 s each on 16 vCPUs (AMD EPYC).", "optB88-vdW single point on a slab, with a search for lower electronic states, 2 runs (96 to 98 atoms): 42 to 74 s each on 16 vCPUs (AMD EPYC).", "RPBE single point on a slab, with a search for lower electronic states, 2 runs (96 to 98 atoms): 36 to 57 s each on 16 vCPUs (AMD EPYC).", "rev-vdW-DF2 force constants of an adsorbate by finite differences in the DFT code (98 atoms): 265 s on 16 vCPUs (AMD EPYC)."]}